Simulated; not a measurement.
{"formula": "La2Pd4GeAs3", "space_group": "P-4m2", "property": "plasma frequency and Fermi velocity", "method": {"name": "r²SCAN", "program": "The DFT code and BoltzTraP2 26.3.1", "known_error": "In our tests on 28 metals, its plasma frequencies missed the measured ones by 13% in the median and were mostly too high, most of all in the magnets Fe and FeSn, at 1.7 and 2.6 times the measured."}, "notes": ["BoltzTraP2 interpolated the bands from 1680 irreducible k-points. The sums over the Fermi surface are at 300 K, without spin–orbit coupling. The plasma frequency is Drude's, unscreened. All electrons are taken to have one mean free path λ, which isn't calculated. Correlations that make electrons heavier are left out."], "structure": {"cell": {"a": 4.392, "c": 10.156}, "sites": [["La", "2g", 0, 0.5, 0.2482], ["Pd", "1a", 0, 0, 0], ["Pd", "1b", 0.5, 0.5, 0], ["Pd", "2g", 0, 0.5, 0.6227], ["Ge", "1c", 0.5, 0.5, 0.5], ["As", "1d", 0, 0, 0.5], ["As", "2g", 0, 0.5, 0.8664]], "relaxed_in": "r²SCAN", "starting_structure": "a calculated one from the Alexandria database"}, "values": {"plasma_frequency_eV": 3.65, "rms_fermi_velocity_1e5_m_per_s": 5.1, "resistivity_times_mean_free_path_1e-16_ohm_m2": 20.6, "lowest_plasma_frequency_eV": 2.62, "highest_plasma_frequency_eV": 4.07, "resistivity_times_mean_free_path_along_best_axis_1e-16_ohm_m2": 16.4, "resistivity_times_mean_free_path_along_worst_axis_1e-16_ohm_m2": 43.2}, "ground_state": {"method": "r²SCAN", "program": "dft", "energy_above_hull_meV_per_atom": 39, "magnetic_order": "none"}, "notes_on_the_results": {"notes": ["The plasma frequency is 4.07 eV in the ab plane and 2.62 along c, with a root mean square of 3.65. On their own k-mesh, these sums have 0.38 states per eV and atom at the Fermi level.", "The resistivity times λ is 16.4 × 10⁻¹⁶ Ω m² in the ab plane and 43.2 along c, with a harmonic mean of 20.6."]}, "run_times": {"this_property": ["r²SCAN single point with band energies (10 atoms, 256 k-points, bands at 50 k-points): 25 s on 4 vCPUs (AMD EPYC).", "r²SCAN single point with band energies, 9 runs (10 atoms, 256 k-points): from 15 s (bands at 115 k-points) to 44 s (bands at 660 k-points) on 16 vCPUs (AMD EPYC), summing to 4.9 min.", "BoltzTraP2, band interpolation and Boltzmann transport, 5 runs (10 atoms, 5 bands): from 2 s (50 irreducible k-points) to 17 s (1,680 irreducible k-points) on 4 vCPUs (AMD EPYC), summing to 30 s.", "Together these used 82 vCPU-minutes."]}}